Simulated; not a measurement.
{"formula": "Cs3PmDy2Te6", "space_group": "C2/m", "property": "effective masses", "method": {"name": "r²SCAN+rVV10 without spin–orbit coupling or phonons, as the bare bands' conductivity masses, averaged over each edge's carriers at 300 K", "program": "Our DFT code and BoltzTraP2 26.3.1", "known_error": "We have no test with 4f electrons in the core, and in our tests against HSE06 with spin–orbit coupling, r²SCAN's mean masses were 8% off for the electrons of 12 semiconductors and 13% off for the holes of nine, which were mostly too light."}, "notes": ["A carrier's mass is the harmonic mean over directions.", "The distance to the next band is the least at one k-point, among the states within 0.1 eV of the edge.", "Spin–orbit coupling on its heavy atoms can change the masses markedly.", "Real 4f levels, which are left out, can lie within the gap, and then take the place of a band edge.", "Coordinates of k are in the reciprocal axes of the conventional cell.", "The remaining notes are on the crystal's structure and ground state.", "Pm and Dy are calculated as trivalent, with their 4f electrons held in the core, so those moments and levels are left out. Their PAW files are pslibrary's, regenerated with an added f projector that was set by agreement with VASP.", "The gap in r²SCAN+rVV10 is typically 20 to 30% too narrow, by our tests.", "With spin–orbit coupling a gap in r²SCAN+rVV10 is usually too narrow, so it needn't be nearer the real one than the gap without.", "The ground state's values with spin–orbit coupling are our DFT code's without it, plus the changes that VASP finds in r²SCAN, since our DFT code can't add it with our PAW files that hold 4f electrons in the core."], "caution": "The crystal's structure or ground state is in some doubt; see the notes after the results.", "structure": {"cell": {"a": 7.837, "b": 13.575, "c": 9.239, "beta": 106.43}, "sites": [["Cs", "2a", 0, 0, 0], ["Cs", "4g", 0, 0.3357, 0], ["Pm", "2d", 0, 0.5, 0.5], ["Dy", "4h", 0, 0.1669, 0.5], ["Te", "4i", 0.2243, 0, 0.692], ["Te", "8j", 0.2342, 0.3302, 0.6931]], "relaxed_in": "r²SCAN+rVV10", "starting_structure": "a calculated one from the Alexandria database"}, "values": {"electron_mass_mₑ": 0.46, "electron_masses_by_direction_mₑ": {"along b": 0.41, "along a": 0.41, "normal to the ab plane": 0.61}, "electron_density_of_states_mass_mₑ": 1.2, "effective_density_of_conduction_states_at_300_K_per_cm3": 3.3e+19, "conduction_bottom_at": "zone-boundary point k = (0, 1, 0)", "distance_to_the_next_conduction_band_eV": 0.28, "hole_mass_mₑ": 0.53, "hole_masses_by_direction_mₑ": {"along a": 0.38, "along b": 0.38, "normal to the ab plane": 2.6}, "hole_density_of_states_mass_mₑ": 1.1, "effective_density_of_valence_states_at_300_K_per_cm3": 2.8e+19, "valence_top_at": "Γ", "distance_to_the_next_valence_band_eV": 0.0}, "ground_state": {"method": "r²SCAN+rVV10", "program": "our DFT code", "energy_above_hull_meV_per_atom": 2, "magnetic_order_without_4f_moments": "none"}, "notes_on_the_results": {"notes": ["Two bands meet at the valence top, to within 5 meV.", "The remaining notes are on the crystal's structure and ground state.", "The ground state's band edges weren't searched for again with spin–orbit coupling, so its gap with that may be too wide."]}, "run_times": {"this_property": ["Our DFT code, r²SCAN+rVV10 single point with band energies, 6 runs (12 atoms, 3×3×3 k-mesh): from 12 s (bands at 38 k-points) to 59 s (bands at 320 k-points) on 16 vCPUs (Intel Xeon), summing to 3.8 min.", "BoltzTraP2, band interpolation and Boltzmann transport (12 atoms, 6 bands, 783 irreducible k-points): 18 s on 4 vCPUs (Intel Xeon).", "Together these used 61 vCPU-minutes."]}}